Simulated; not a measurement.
{"formula": "Ti3TaN4", "space_group": "Pm-3m", "property": "dilute substitutional solute", "of": {"solute": "Si"}, "method": {"name": "r²SCAN supercell, relaxed in a fixed cell and corrected for its strain", "program": "dft", "known_error": "In pure non-magnetic metals, plain r²SCAN missed 22 measured heats of solution by 0.13 eV on average and up to 0.5, 32 changes of volume by 0.6 Å³ and up to 3.8, with transition metals' the worst, and 18 bindings with a vacancy by 0.07 eV and up to 0.2, and all three heats at saturation were 0.3 to 0.7 eV too high; no compound was checked."}, "notes": ["One atom of Si took the place of one of Ta or Ti or N in a supercell of 72 atoms that repeats every 9.6 Å, and the atoms were relaxed in the fixed cell. Each of four unlike sites was calculated.", "No site between the atoms was calculated. Each relaxation kept its starting symmetry, so a lower form with less would have been missed. Zero-point motion and the entropy of vibrations are left out.", "An element's sites are numbered in the order in which the structure lists them.", "The values leave out spin–orbit coupling."], "caution": "Some of these results are doubtful; see the notes after them.", "structure": {"cell": {"a": 4.28}, "sites": [["Ti", "3c", 0, 0.5, 0.5], ["Ta", "1a", 0, 0, 0], ["N", "1b", 0.5, 0.5, 0.5], ["N", "3d", 0.5, 0, 0]], "relaxed_in": "r²SCAN", "starting_structure": "an ordered model of a disordered alloy, made by putting other elements into a structure from the Materials Project or the Crystallography Open Database and relaxing it with the learned potential PET-OMat"}, "values": {"replaces": "Ta", "heat_of_solution_from_its_element_eV": 0.87, "chemical_potential_of_the_replaced_atom_for_that_heat_from_its_element_eV": -1.56, "heat_of_solution_at_saturation_eV": 2.07, "change_of_volume_Å3_per_solute_atom": -6.4}, "ground_state": {"method": "r²SCAN", "program": "dft", "energy_above_hull_meV_per_atom": 64, "magnetic_order": "none"}, "notes_on_the_results": {"notes": ["Its heat of solution on Ta is 0.87 eV, counted from Si (space group Fd-3m). That is for the growth of the host that favours the solute most, with a chemical potential, counted from the element at 0 K, of −1.56 eV for Ta, in equilibrium with solid TiN from the Materials Project and solid TiTa₉N₁₂ from our own calculations. It would be 1.17 eV on Ti, 3.85 eV on N1 and 4.50 eV on N2, in the growth that favours each. So those differences aren't site preferences. In a growth in which the host is poorest in Ta, the Si prefers the site of Ta to that of Ti by 0.30 eV. In a growth in which the host is poorest in Ti, the Si prefers the site of Ta to that of Ti by 0.30 eV. In a growth in which the host is poorest in N, the Si prefers the site of Ta to that of Ti by 0.30 eV. At saturation the heat on Ta is 2.07 eV, with chemical potentials, counted from the elements at 0 K, of −0.44 eV for Si and −0.80 eV for Ta, in equilibrium with solid TiN from the Materials Project, solid Si₃N₄ from the Materials Project and solid Ta₅Si₃ from the Materials Project. The higher that is, the less dissolves. The host lies 64 meV per atom above its competing phases, which set the chemical potentials. Its own atoms' are on average that much higher, and one element's may be several times that, which would shift the heats.", "Relaxing moves the nearest atoms: 6 N by 0.19 Å inwards on average. By the cell's stress and the host's bulk modulus, each atom of Si would shrink the crystal by 6.4 Å³, or 65% of a mean atom's volume. For the fixed cell's strain, 0.04 eV has been taken off its energy there. For so large a misfit, larger cells changed the heats by up to 0.2 eV in our tests. No moment was put on the solute."]}, "run_times": {"this_property": ["Choice of a supercell: 3 s on 16 vCPUs (AMD EPYC).", "r²SCAN single point, 11 runs: from 21 s (8 atoms, 1,944 k-points) to 2.9 min (72 atoms, 6×6×6 k-mesh) on 16 vCPUs (AMD EPYC), summing to 12 min.", "r²SCAN relaxation in a fixed cell, 8 runs (72 atoms, 3×3×3 k-mesh): from 24 s (4 steps) to 68 s (7 steps) on 16 vCPUs (AMD EPYC), summing to 5.3 min.", "Together these used 4.7 vCPU-hours.", "Its runs, timed or not, include those on the perfect crystal, but not any shared ones behind its elements' energies and its competing phases."]}}